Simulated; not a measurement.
{"formula": "La6Ir3Au", "space_group": "P2_1/m", "property": "Mössbauer parameters", "of": {"nucleus": "193Ir"}, "method": {"name": "r²SCAN", "program": "dft", "known_error": "These runs use's own PAW data, which differ from the ground state's."}, "notes": ["Spin–orbit coupling is left out, which can move the gradients at and beside Ir and Au. In our tests it moved some heavy elements' by next to nothing, and Bi's in Bi₂Se₃ by over half.", "Where the asymmetry is near 1, the signs and Vzz's axis say little."], "structure": {"cell": {"a": 12.143, "b": 4.26, "c": 12.304, "beta": 109.8}, "sites": [["La", "2e", 0.0474, 0.25, 0.3787], ["La", "2e", 0.2371, 0.25, 0.7831], ["La", "2e", 0.4068, 0.25, 0.5685], ["La", "2e", 0.4455, 0.25, 0.1043], ["La", "2e", 0.7369, 0.25, 0.7331], ["La", "2e", 0.9044, 0.25, 0.0513], ["Ir", "2e", 0.4221, 0.25, 0.3393], ["Ir", "2e", 0.6692, 0.25, 0.051], ["Ir", "2e", 0.9964, 0.25, 0.7941], ["Au", "2e", 0.8034, 0.25, 0.4349]], "relaxed_in": "r²SCAN", "starting_structure": "a calculated one from the Alexandria database"}, "values": {"sites": {"Ir1": {"isomer_shift_mm_per_s": 3.73, "quadrupole_splitting_mm_per_s": -1.86, "Vzz_1e21_V_per_m2": -10.8, "asymmetry": 0.85, "Vzz_axis": "at 78° to its shortest bond (to La)"}, "Ir2": {"isomer_shift_mm_per_s": 3.52, "quadrupole_splitting_mm_per_s": -2.0, "Vzz_1e21_V_per_m2": -12.9, "asymmetry": 0.21, "Vzz_axis": "at 59° to its shortest bond (to La)"}, "Ir3": {"isomer_shift_mm_per_s": 3.36, "quadrupole_splitting_mm_per_s": -3.27, "Vzz_1e21_V_per_m2": -20.9, "asymmetry": 0.29, "Vzz_axis": "at 77° to its shortest bond (to La)"}}, "mean_isomer_shift_mm_per_s": 3.54}, "ground_state": {"method": "r²SCAN", "program": "dft", "energy_above_hull_meV_per_atom": 2, "magnetic_order": "none"}, "notes_on_the_results": {"notes": ["The parameters are for atoms at rest. Velocities are for the γ ray of 73 keV. The splitting has the sign of eQVzz, for the ground level's tabulated quadrupole moment Q of +751 mb (Stone, IAEA, INDC(NDS)-0833, 2021). A site's number counts its element's sites in the structure's order.", "By Löwdin's projections in the DFT code, Ir1's d orbitals hold 8.12 electrons, and dxy + dx²−y² − (dxz + dyz)/2 − dz² is 0.00, with z along the axis of Vzz; Ir2's d orbitals hold 8.15 electrons, and dxy + dx²−y² − (dxz + dyz)/2 − dz² is −0.03, with z along the axis of Vzz; Ir3's d orbitals hold 8.10 electrons, and dxy + dx²−y² − (dxz + dyz)/2 − dz² is −0.01, with z along the axis of Vzz. These counts move charge from anions to cations, so they compare only between sites with like neighbours, and to about 0.03 electron. A positive imbalance makes Vzz more positive, but uneven p orbitals, which aren't counted, often outweigh it.", "The isomer shift is against Ir metal, from the density at the nucleus by a straight line that is fitted to the measured shifts of 7 sites. So few sites make the known error itself unsure, and five of them are complex ions, which we calculated in salts of our own choice."]}, "run_times": {"this_property": ["r²SCAN single point with electric field gradients (20 atoms, 360 k-points): 70 s on 16 vCPUs (Intel Xeon).", "r²SCAN single point with electric field gradients on a coarser k-mesh as a check (20 atoms, 144 k-points): 2.5 min on 4 vCPUs (Intel Xeon).", "r²SCAN single point (20 atoms, 144 k-points): 46 s on 16 vCPUs (AMD EPYC).", "Together these used 41 vCPU-minutes."]}}